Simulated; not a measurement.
{"formula": "Sr2PtAuAl4", "space_group": "Amm2", "property": "Mössbauer parameters", "of": {"nucleus": "197Au"}, "method": {"name": "r²SCAN", "program": "dft", "known_error": "Those of linear gold(I) were 11 to 38% too small, and those of square-planar gold(III) up to 1.9 mm/s off, most of all where the measured one is near zero."}, "notes": ["Spin–orbit coupling is left out, which can move the gradients at and beside Pt and Au. In our tests it moved some heavy elements' by next to nothing, and Bi's in Bi₂Se₃ by over half.", "The line was fitted to shifts from −1.47 to +2.45 mm/s, so one outside that range may be further off."], "structure": {"cell": {"a": 7.359, "b": 4.255, "c": 11.594}, "sites": [["Sr", "2a", 0, 0, 0], ["Sr", "2b", 0.5, 0, 0.1], ["Pt", "2a", 0, 0, 0.2695], ["Au", "2b", 0.5, 0, 0.8268], ["Al", "4c", 0.1838, 0, 0.7259], ["Al", "4c", 0.3042, 0, 0.373]], "relaxed_in": "r²SCAN", "starting_structure": "a calculated one from the Open Quantum Materials Database"}, "values": {"sites": {"Au": {"isomer_shift_mm_per_s": null, "quadrupole_splitting_mm_per_s": 1.59, "Vzz_1e21_V_per_m2": 14.3, "asymmetry": 0.56, "Vzz_axis": "along c"}}}, "ground_state": {"method": "r²SCAN", "program": "dft", "energy_above_hull_meV_per_atom": 19, "magnetic_order": "none"}, "notes_on_the_results": {"notes": ["The parameters are for atoms at rest. Velocities are for the γ ray of 77.3 keV. The splitting has the sign of eQVzz, for the ground level's tabulated quadrupole moment Q of +547 mb (Stone, IAEA, INDC(NDS)-0833, 2021).", "At Au the isomer shift comes out as +5.37 mm/s.", "By Löwdin's projections in the DFT code, Au's d orbitals hold 9.52 electrons, and dxy + dx²−y² − (dxz + dyz)/2 − dz² is −0.07, with z along the axis of Vzz. These counts move charge from anions to cations, so they compare only between sites with like neighbours, and to about 0.03 electron. A positive imbalance makes Vzz more positive, but uneven p orbitals, which aren't counted, often outweigh it.", "The isomer shift is against a source in Pt, from the density at the nucleus by a straight line that is fitted to the measured shifts of 12 sites. It misses those by nearly a fifth of their range, so the shift isn't given as a value."]}, "run_times": {"this_property": ["r²SCAN single point with electric field gradients (8 atoms, 2,240 k-points): 67 s on 4 vCPUs (AMD EPYC).", "r²SCAN single point with electric field gradients on a coarser k-mesh as a check (8 atoms, 1,120 k-points): 76 s on 4 vCPUs (Intel Xeon).", "r²SCAN single point (8 atoms, 540 k-points): 35 s on 4 vCPUs (AMD EPYC).", "Together these used 12 vCPU-minutes."]}}